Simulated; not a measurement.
{"formula": "La2YScS6", "space_group": "P2_1/c", "property": "lattice thermal conductivity", "of": {"temperature_K": 300}, "method": {"name": "the phonons' Boltzmann equation with three-phonon, four-phonon and isotope scattering, and wave-like tunnelling between branches, on forces from r²SCAN", "program": "The DFT code, phono3py 4.13 and FourPhonon 1.3, with our own scripts for the force constants", "known_error": "In our test of r²SCAN near 300 K on 44 crystals that are bonded in three dimensions, it lay typically 13% above single crystals' measured values and 50% above polycrystals', and one in ten was off by a factor of 2."}, "notes": ["La and Y are ordered here on sites with like surroundings, over which a real sample may mix them at random. The conductivity is the ordered model's. Scattering by disorder is left out, so the disordered alloy's may be several times lower, above all where it mixes unlike masses.", "The conductivity is a mean over directions, for the perfect lattice as it is at 0 K, whether or not that survives to this temperature.", "The force constants were fitted to the forces in 70 randomly displaced supercells, with Born charges found by perturbation theory with r²SCAN.", "The strongest bonds set the cubic forces' share, which says little of a loosely held atom.", "The carriers' medians are weighted by the heat that each mode carries, and that of the free path needn't be the product of the other two. These medians follow whichever modes still carry the heat, so more scattering can raise them.", "Branches are counted from the lowest at each wavevector.", "The phonons' mesh has 315 wavevectors, and a listed mode's share of the heat is that of all its equivalent wavevectors together. The modes nearest Γ also stand for the longer waves that the mesh misses, so their shares, and those of the lowest frequencies, depend on the mesh. The four-phonon rates are sampled at random, so the lifetime and share of a mode that is scattered mostly that way can be far off.", "Tunnelling between branches is in the conductivity, and is left out of the shares of the heat and of the medians.", "An element's sites are numbered in the order in which the structure lists them.", "Wavevectors q are in the reciprocal axes of the conventional cell.", "The remaining notes are on the crystal's structure and ground state.", "The gap in r²SCAN is typically 20 to 30% too narrow, by our tests."], "values": {"conductivity_W_per_m_K": 1.7, "conductivity_by_axis_W_per_m_K": {"a": 1.5, "b": 1.9, "c": 1.6}, "isotopically_pure_conductivity_W_per_m_K": 1.7, "conductivity_in_100_nm_grains_W_per_m_K": 1.3, "conductivity_by_axis_within_one_100_nm_grain_W_per_m_K": {"a": 1.2, "b": 1.3, "c": 1.2}, "frequency_below_which_heat_is_carried_in_100_nm_grains_cm-1": {"50%": 51, "90%": 181}, "percent_of_heat_by_the_lowest_three_branches_in_100_nm_grains": 48, "lattice_thermal_diffusivity_mm2_per_s": 1.1, "isochoric_heat_capacity_MJ_per_m3_K": 1.59, "heat_carriers": {"median_free_path_nm": 27, "median_speed_km_per_s": 2.2, "median_lifetime_ps": 10, "percent_of_heat_capacity_that_carries_half_the_heat": 0.5}, "frequency_below_which_heat_is_carried_cm-1": {"50%": 38, "90%": 154}, "percent_of_heat_by_frequency_cm-1": {"0 to 25": 21, "25 to 50": 40, "50 to 75": 13, "75 to 100": 5, "100 to 125": 7, "125 to 150": 3, "150 to 175": 3, "175 to 200": 2, "200 to 225": 1, "over 225": 5}, "percent_of_heat_by_branch": {"1": 20, "2": 22, "3": 20, "4": 7, "5": 2, "6": 1, "7 to 60": 28}, "modes_that_carry_the_most_heat": [{"branch": 3, "at": "q = (0, 1/7, 0)", "equivalent_wavevectors": 2, "frequency_cm-1": 38, "speed_km_per_s": 5.6, "lifetime_ps": 28, "percent_of_heat": 6.7}, {"branch": 3, "at": "q = (1/9, 0, −1/5)", "equivalent_wavevectors": 2, "frequency_cm-1": 30, "speed_km_per_s": 4.5, "lifetime_ps": 26, "percent_of_heat": 3.5}, {"branch": 3, "at": "q = (1/9, 0, 0)", "equivalent_wavevectors": 2, "frequency_cm-1": 31, "speed_km_per_s": 4.3, "lifetime_ps": 25, "percent_of_heat": 3.2}, {"branch": 3, "at": "q = (0, 0, 1/5)", "equivalent_wavevectors": 2, "frequency_cm-1": 33, "speed_km_per_s": 4.3, "lifetime_ps": 23, "percent_of_heat": 2.9}, {"branch": 2, "at": "q = (0, 1/7, 0)", "equivalent_wavevectors": 2, "frequency_cm-1": 21, "speed_km_per_s": 3.1, "lifetime_ps": 36, "percent_of_heat": 2.7}, {"branch": 1, "at": "q = (1/9, 1/7, −1/5)", "equivalent_wavevectors": 4, "frequency_cm-1": 24, "speed_km_per_s": 2.5, "lifetime_ps": 32, "percent_of_heat": 2.3}, {"branch": 1, "at": "q = (1/9, 0, −1/5)", "equivalent_wavevectors": 2, "frequency_cm-1": 17, "speed_km_per_s": 2.5, "lifetime_ps": 52, "percent_of_heat": 2.2}, {"branch": 1, "at": "q = (1/9, 0, 0)", "equivalent_wavevectors": 2, "frequency_cm-1": 17, "speed_km_per_s": 2.5, "lifetime_ps": 50, "percent_of_heat": 2.1}], "heat_capacity_weighted_anharmonic_linewidth_percent_of_frequency": 2.5, "cubic_forces_at_classical_thermal_displacements_percent_of_harmonic": 18, "four_phonon_percent_of_heat_carrying_phonons_scattering": 15, "tunnelling_percent_of_conductivity": 15}, "structure": {"cell": {"a": 6.696, "b": 7.32, "c": 11.844, "beta": 123.84}, "sites": [["La", "4e", 0.2849, 0.0918, 0.7512], ["Y", "2a", 0, 0, 0], ["Sc", "2d", 0.5, 0, 0.5], ["S", "4e", 0.1272, 0.0435, 0.2576], ["S", "4e", 0.2519, 0.6831, 0.0639], ["S", "4e", 0.3914, 0.1943, 0.0655]], "relaxed_in": "r²SCAN", "starting_structure": "a calculated one from the Alexandria database"}, "ground_state": {"method": "r²SCAN", "program": "dft", "energy_above_hull_meV_per_atom": 12, "magnetic_order": "none"}, "notes_on_the_results": {"notes": ["The conductivity would be 18% higher without four-phonon scattering, and unchanged in the relaxation-time approximation.", "Our own correction for the longest sound waves, which phono3py's mesh samples poorly, gives 16% of the conductivity.", "The grains' walls are taken to scatter every phonon. The conductivity in grains includes 0.26 W/(m K) of tunnelling, which was calculated again with the walls' scattering added to the modes' widths. The values by axis within one grain include tunnelling.", "Tunnelling isn't calculated again for the mean values without four-phonon scattering and with one isotope of each element, but is held at 0.25 W/(m K).", "By the fitted force constants, the lowest optical mode at Γ is 44 cm⁻¹, with 52% of its kinetic energy on La, 32% on S (16% on S2 and 14% on S3) and 10% on Y; and the lowest mode of the waves that double the cell, at q = (0, 0, 1/2), is 37 cm⁻¹, moving the atoms mostly along a, with 52% of its kinetic energy on La, 29% on S (11% on S2 and 10% on S3) and 14% on Y. Under 40 cm⁻¹ the fit can be off by tens of cm⁻¹, and can hide a weak instability. A mode can be low because its atoms are heavy, so these shares needn't show which atom is held most loosely.", "A separate calculation of its harmonic spectrum, by frozen waves, found no imaginary mode at its own wavevectors."]}, "run_times": {"this_property": ["Drawing of randomly displaced supercells: 2 s on 4 vCPUs (AMD EPYC).", "r²SCAN single point, 74 runs: from 15 s (60 atoms, 6 k-points) to 82 s (100 atoms, 4 k-points) on 16 vCPUs, summing to 33 min.", "r²SCAN DFPT permittivity and Born charges with their ground state (20 atoms, 36 k-points, further k-points of its own for the field's response): 36 s on 16 vCPUs (AMD EPYC).", "phono3py and FourPhonon, phonon Boltzmann transport with three-phonon scattering and randomly sampled four-phonon processes, after a fit of force constants to given forces (20 atoms, 315 three-phonon q-points): 5.5 min on 16 vCPUs (AMD EPYC).", "Together these used 10 vCPU-hours."]}}